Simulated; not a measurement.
{"formula": "Ca2ZrO4", "space_group": "Pbam", "property": "point defect", "of": {"defect": "F on O's site", "site": ["O", "4h", 0.1389, 0.8055, 0.5]}, "method": {"name": "r²SCAN supercell at one k-point, searched from several starting structures in PBEsol, corrected for its size, and set against HSE06's band edges", "program": "VASP 6.6.1, with our DFT code for the band edges and the permittivity, and pydefect 0.10.1 for the correction", "known_error": "Twenty donors' levels were 0.15 eV from measured ones on average, but the seven deeper than 0.1 eV were 0.4 off and the worst 1.4; formation energies were 0.5 eV off for Schottky and Frenkel pairs, nearly all in halides, and a like calculation of neutral oxygen vacancies was 0.8 eV off."}, "notes": ["Charges from +1 to −1 were calculated, in a supercell of 84 atoms whose images lie 11.4 Å apart. There, at one mean-value k-point, away from Γ, VASP relaxed eleven defect structures with PBEsol, and then, with r²SCAN, the best at each charge that the defect held. A relaxation stops, often at its first step in the second functional, once it is predicted to gain under 4 meV more in the first or 8 meV in the second, and that gain is counted. One that runs out of steps may have up to 50 meV left. The size correction (after Kumagai and Oba) uses a static permittivity of 13 to 25 by axis. Of two sites it is on the one that is lowest at a charge of +1, by 0.12 eV in PBEsol. Its other charges were started only there, and on another site its levels may differ.", "The remaining notes are on the crystal's structure and ground state.", "The gap in r²SCAN is typically 20 to 30% too narrow, by our tests."], "caution": "Some of these results are doubtful; see the notes after them.", "structure": {"cell": {"a": 5.716, "b": 9.854, "c": 3.289}, "sites": [["Ca", "4g", 0.0667, 0.3197, 0], ["Zr", "2b", 0, 0, 0.5], ["O", "4g", 0.2293, 0.0439, 0], ["O", "4h", 0.1389, 0.8055, 0.5]], "relaxed_in": "r²SCAN", "starting_structure": "a calculated one from the Open Quantum Materials Database"}, "values": {"host_band_gap_eV": 5.46, "stable_charges": [1, 0], "further_charges_may_be_stable": true, "transition_levels": [{"charges": "+1/0", "above_valence_band_eV": 4.83, "below_conduction_band_eV": 0.63, "kind": "electron localised at the defect"}], "formation_energy_with_fermi_level_at_valence_band_top_eV": {"+1": -3.77, "0": 1.07}, "formation_energy_with_fermi_level_in_mid_gap_eV": -1.03, "growth_for_these_energies": {"favours_the_defect": "most", "chemical_potentials_from_elements_at_0_K_eV": {"F": -6.01, "O": -5.73}, "in_equilibrium_with": ["solid CaO from the Materials Project", "solid CaF₂ from the Materials Project", "solid Zr₃O from the Materials Project"]}, "unpaired_electrons": {"+1": 0, "0": 1}, "capture_of_a_carrier": {"charge_before": 0, "captures": "hole", "zero_phonon_line_eV": 4.83, "relaxation_energy_eV": 1.03, "mean_phonon_energy_meV": 65, "huang_rhys_factor": 15.8, "classical_barrier_to_nonradiative_capture_eV": 3.52, "emission_peak_if_radiative_eV": 3.8, "emission_width_at_300_K_eV": 0.66}}, "ground_state": {"method": "r²SCAN", "program": "our DFT code", "energy_above_hull_meV_per_atom": 0, "magnetic_order": "none"}, "notes_on_the_results": {"notes": ["Aligned by the mean electrostatic potential, HSE06's valence-band top lies 0.74 eV below r²SCAN's, and its conduction-band bottom 0.37 eV above r²SCAN's, whose gap is 4.36 eV with the supercell's settings. Unless it is said below, a deep level stays put while those edges move, so its depth changes by that edge's shift.", "At the level (+1/0) the electron is localised on a single Zr (one with 6 O neighbours). Its energy is taken from the orbital that it fills, in the distorted cell with that orbital empty, since r²SCAN would spread it out, and moves with the conduction-band bottom from r²SCAN to HSE06. It isn't known whether the defect can turn negative, since no starting structure put a second electron into the first one's distortion.", "At a charge of +1, it has 1 Zr at 2.29 Å and 4 Ca at 2.42 Å, where O had 1 Zr at 2.07 Å and 4 Ca at 2.36 Å. At a charge of 0 the defect has the localised electron. 65% of its orbital is on one Zr, with 14% in all on two more Zr nearby. The first Zr's 6 bonds to O, of 2.07 to 2.18 Å, lengthen by between 0.01 and 0.13 Å.", "At a charge of 0 the defect can capture a hole from the valence-band top, which frees 4.83 eV. The atoms then move, by 1.3 amu^½ Å in mass-weighted distance, and give 1.03 eV to phonons, so the emission peaks at 3.80 eV. Of that relaxation, 0.38 eV is the correction for the cell's size, mostly for the ions' polarisation beyond it. The motion and its forces are only those within the cell. By the forces that set off that motion, the phonons' mean energy is 65 meV, and so the Huang–Rhys factor is 16. That makes the band 0.61 eV wide at half its height in the cold, and 0.66 eV at 300 K. The two states' parabolas cross 3.5 eV up, which is the classical barrier to capture without light. Any error in HSE06's gap passes into these energies. Stiff modes rule the phonons' mean energy, so the Huang–Rhys factor is a lower bound. The hole is taken from its band's edge, though by this method it first traps itself in this crystal, by 0.45 eV, which would lower the zero-phonon line by as much. In our tests in GaN, this method's emission peaks were 0.15 to 0.9 eV too low.", "At a charge of −1 the extra electrons spread widely from each of the search's usual starting structures that settled in PBEsol, whose conduction band lies too low. So four distorted starting structures were relaxed again at a k-point where that band lies 0.33 eV higher. None gave a settled structure with those electrons localised in the gap. A DX centre isn't ruled out.", "By this method an electron also traps itself in the perfect crystal, by 0.38 eV, so no more than the rest of its depth binds it to the defect.", "F₂ and O₂ are taken as no richer than at 1000 K and 1 bar, and all else is at 0 K. With the Fermi level less than 3.77 eV above the valence-band top its energy is below zero, so it would form until it had pushed the Fermi level back.", "Only the nearest neighbours are listed, so longer bonds may be left out. HSE06 often makes so wide a gap too narrow, by a few tenths of an eV or, in the widest, by over 2 eV, so levels may lie further from one edge or both than is given, and one just inside the true gap may be missed. The edges' error also passes into the formation energies of charged states, and of those with a shallow or localised carrier.", "The remaining notes are on the crystal's structure and ground state.", "Learned potentials relaxed some other structures of this formula and put them higher, and DFT didn't calculate them, so one may still be lower."]}, "run_times": {"this_property": ["Our DFT code, r²SCAN single point (14 atoms, 60 k-points): 12 s on 4 vCPUs (Intel Xeon Platinum 8259CL).", "Our DFT code, HSE06 single point with band energies (14 atoms, 30 k-points, bands at 1 k-point): 30 s on 16 vCPUs (AMD EPYC).", "Our DFT code, r²SCAN single point with band energies (14 atoms, 135 k-points, bands at 4 k-points): 13 s on 4 vCPUs (Intel Xeon 6975P-C).", "Our DFT code, r²SCAN DFPT Γ-point phonons, permittivity and Born charges with their ground state (14 atoms, 60 k-points, further k-points of its own for the field's response): 68 s on 4 vCPUs (Intel Xeon 6975P-C).", "pydefect, finite-size charge corrections, 17 runs: 2 to 3 s each on 4 vCPUs (AMD EPYC), summing to 41 s.", "Its runs, timed or not, include those on the perfect crystal, and any on an element, but not those behind its hull of competing phases."]}}